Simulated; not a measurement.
{"formula": "Sr2IrPt3Sb4", "space_group": "P-4m2", "property": "Mössbauer parameters", "of": {"nucleus": "193Ir"}, "method": {"name": "r²SCAN", "program": "dft", "known_error": "These runs use's own PAW data, which differ from the ground state's."}, "notes": ["Spin–orbit coupling is left out, which can move the gradients at and beside Ir, Pt and Sb. In our tests it moved some heavy elements' by next to nothing, and Bi's in Bi₂Se₃ by over half."], "values": {"sites": {"Ir": {"isomer_shift_mm_per_s": -0.93, "quadrupole_splitting_mm_per_s": -0.16, "Vzz_1e21_V_per_m2": -1.06, "asymmetry": 0, "Vzz_axis": "along c"}}}, "structure": {"cell": {"a": 4.693, "c": 10.515}, "sites": [["Sr", "2g", 0, 0.5, 0.2437], ["Ir", "1a", 0, 0, 0], ["Pt", "1b", 0.5, 0.5, 0], ["Pt", "2g", 0, 0.5, 0.6259], ["Sb", "1c", 0.5, 0.5, 0.5], ["Sb", "1d", 0, 0, 0.5], ["Sb", "2g", 0, 0.5, 0.8775]], "relaxed_in": "r²SCAN", "starting_structure": "a calculated one from the Alexandria database"}, "ground_state": {"method": "r²SCAN", "program": "dft", "energy_above_hull_meV_per_atom": 66, "magnetic_order": "none"}, "notes_on_the_results": {"notes": ["The parameters are for atoms at rest. Velocities are for the γ ray of 73 keV. The splitting has the sign of eQVzz, for the ground level's tabulated quadrupole moment Q of +751 mb (Stone, IAEA, INDC(NDS)-0833, 2021).", "By Löwdin's projections in the DFT code, Ir's d orbitals hold 8.30 electrons, and dxy + dx²−y² − (dxz + dyz)/2 − dz² is −0.08, with z along the axis of Vzz. These counts move charge from anions to cations, so they compare only between sites with like neighbours, and to about 0.03 electron. A positive imbalance makes Vzz more positive, but uneven p orbitals, which aren't counted, often outweigh it.", "The isomer shift is against Ir metal, from the density at the nucleus by a straight line that is fitted to the measured shifts of 7 sites. So few sites make the known error itself unsure, and five of them are complex ions, which we calculated in salts of our own choice."]}, "run_times": {"this_property": ["r²SCAN single point with electric field gradients (10 atoms, 1,690 k-points): 2.2 min on 4 vCPUs (Intel Xeon).", "r²SCAN single point with electric field gradients on a coarser k-mesh as a check (10 atoms, 784 k-points): 89 s on 4 vCPUs (Intel Xeon).", "r²SCAN single point (10 atoms, 384 k-points): 32 s on 4 vCPUs (AMD EPYC).", "Together these used 17 vCPU-minutes."]}}